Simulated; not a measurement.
{"material": "amorphous SiO₂/largely crystalline HfO₂ with an oxide layer of 75% Tm and 25% Po", "family": "dipole layers between amorphous silica and largely crystalline hafnia", "design": {"dopant": "Po", "codopant": "Tm", "share": 75}, "added_cations_1e14_per_cm2": {"Po": 1.81, "Tm": 5.44}, "method": "Learned potentials made this structure. NEP89 quenched the two films, and PET-MAD relaxed them, and then, with every mass set to 25 u, melted the middle of the stack at 5000 K, held it at 3200 K for 4.5 ps, cooled it to 1400 K in 9 ps and then to 100 K, and relaxed it. r²SCAN in our DFT code at 500 eV (PAW, Γ point, dipole correction) then relaxed it for up to 12 steps, towards 0.12 eV/Å. Atoms tagged 0 stayed where the potentials put them, and those tagged 2 moved as one body. The undoped stacks' and crystalline oxides' values were calculated beforehand in our DFT code, with the same PAW files. A threshold shift is the vacuum step of a blank, which is the same stack with a layer of HfO₂, less this stack's. The learned potential is poor for open 4f shells, so it melted Lu in place of Tm, and only the DFT relaxation tells the two apart. There Tm is trivalent, with its 4f electrons held in the core, so their levels are left out of the gap.", "check_against_measurements": "This method missed its check: for six elements, differences between mean shifts were 0.32 V off, where 0.25 was allowed and predicting no change gives 0.44. That supports a large change's direction, and not its size. The other quantities are unchecked. No measured shift was compared for Po. No measured shift was compared for Tm.", "limits": "There is no silicon channel, gate metal or fixed charge, and the layer was put at the interface by hand. The potentials have no explicit long-range electrostatics. PET-MAD's energies favour large dipoles more than r²SCAN's do, so it probably exaggerates differences between layers. The slab's free faces can set its gap. The melt's height is fixed by an assumed volume for each oxide, which the added thickness mostly repeats.", "note": "This is one small glass. Its step scatters from glass to glass by 0.6 to 1.2 V, depending on the layer, so only the mean of many is a prediction. A state's shares are as our DFT code divides it among the atoms, and another division would give other shares.", "caution": "Some of these results are doubtful; see the notes after them.", "zero_of_the_shifts": "The blank only adds HfO₂ to HfO₂, which should shift nothing, yet its vacuum step lies 0.26 ± 0.05 V from that of the stack with no layer, for an unknown cause. So the zero of these shifts is unsure by about that much, and those from the blank were mostly more negative than the measured ones.", "threshold_shift_of_all_cells_V": {"mean": -0.529, "standard_error": 0.073, "cells": 125, "mean_from_the_stack_with_no_layer": -0.262}, "r2SCAN": {"vacuum_step_hafnia_less_silica_eV": -1.724, "slab_gap_eV": 3.937, "highest_filled_state_shares": {"O": 0.95, "Si": 0.03, "Hf": 0.01, "Tm": 0.01, "Po": 0.0}, "lowest_empty_state_shares": {"O": 0.46, "Si": 0.01, "Hf": 0.06, "Tm": 0.03, "Po": 0.44}, "threshold_shift_V": 0.034, "largest_force_left_eV_per_angstrom": 0.114, "dopants": {"Po": {"effective_coordination_number": 3.18, "oxygen_bond_angstrom": 2.03, "share_of_its_oxygens_on_Si": 0.0, "share_of_its_oxygens_on_Hf": 0.67}, "Tm": {"effective_coordination_number": 5.11, "oxygen_bond_angstrom": 2.206, "share_of_its_oxygens_on_Si": 0.3, "share_of_its_oxygens_on_Hf": 0.7}}, "Si_O_Si_bridges": 42, "oxygens_on_one_Si": 12, "O_O_bonds": 0}, "structure_from_the_learned_potentials": {"cell_angstrom": [10.5, 10.5, 29.0], "elements": "O O O O O O O O O Si O O Si Si O Si Si Si O O O O O O O Si O O O O O Si O O O O O O O O O O Si Si Si O Si O O O Si O O O Si Si O O Si Si Si O Si O Si Si O O Si O Si Si O Hf O O O O O O O Hf Hf O O O Hf Hf O Hf O O O Hf Hf O Hf O O O Hf O O O O O O Hf O O O O Hf O O Hf O Hf Hf O O O O Hf O Hf O O O O O Hf O Hf Hf O Hf Hf O Hf O Hf O O O O O O O O Tm O Tm O Tm Po Po O O O O O Tm Tm Tm", "tags": "100100010010101110101101110110001101111000110010000000101110111110110000222121121221112121122211111112121211212221111122122112111222221221222122111111111111111111111", "positions_angstrom": [[2.074, 2.754, 9.997], [7.977, 2.748, 6.759], [0.426, 9.484, 7.342], [2.528, 9.764, 12.425], [2.584, 2.646, 5.632], [4.185, 0.449, 6.093], [9.515, 9.741, 5.155], [1.646, 5.417, 9.778], [2.039, 4.202, 7.658], [7.746, 1.691, 7.955], [10.456, 9.579, 12.036], [6.371, 1.012, 7.498], [2.408, 1.265, 9.388], [0.568, 9.525, 5.715], [5.28, 4.493, 13.125], [5.303, 5.116, 9.6], [1.734, 6.145, 12.345], [9.56, 9.828, 8.129], [6.246, 0.03, 10.25], [1.297, 8.131, 5.218], [8.707, 6.076, 9.992], [3.927, 0.728, 9.575], [8.597, 4.931, 5.518], [0.206, 6.417, 11.845], [7.548, 2.196, 9.476], [1.363, 4.042, 10.649], [0.085, 3.268, 6.13], [8.334, 5.282, 12.397], [5.506, 6.386, 10.638], [8.351, 9.051, 7.374], [9.152, 0.88, 7.959], [5.559, 10.349, 6.751], [1.185, 3.46, 17.688], [10.255, 4.033, 10.871], [2.138, 6.81, 7.394], [1.412, 0.276, 10.186], [9.404, 9.345, 9.673], [6.469, 2.254, 11.882], [2.017, 4.526, 12.101], [9.245, 4.48, 8.102], [2.243, 1.184, 7.784], [7.773, 6.522, 7.469], [9.467, 5.429, 11.306], [4.504, 7.477, 11.377], [9.147, 3.828, 6.593], [1.614, 5.299, 5.335], [5.177, 3.297, 12.04], [8.038, 7.598, 5.132], [1.598, 0.23, 5.382], [6.657, 4.666, 8.729], [1.607, 3.85, 6.14], [4.051, 5.562, 8.652], [10.165, 6.702, 6.498], [6.602, 9.758, 5.611], [7.141, 1.304, 10.757], [1.216, 6.734, 6.058], [1.104, 1.446, 12.572], [5.172, 7.87, 12.805], [4.922, 9.944, 9.505], [2.69, 1.112, 6.215], [2.921, 6.938, 17.255], [2.992, 6.929, 11.686], [9.037, 9.527, 11.262], [4.348, 8.714, 10.357], [1.259, 0.02, 11.807], [8.066, 5.465, 8.649], [4.916, 3.855, 10.522], [8.395, 0.549, 11.457], [8.619, 6.443, 6.096], [5.19, 9.317, 7.983], [2.451, 5.576, 8.406], [8.099, 9.102, 5.762], [5.666, 3.897, 22.05], [4.196, 7.398, 23.438], [2.901, 2.151, 23.813], [3.198, 5.504, 16.634], [5.343, 9.148, 23.863], [10.026, 1.63, 16.17], [9.473, 8.7, 19.463], [8.196, 3.899, 21.86], [4.184, 2.669, 15.241], [6.783, 5.648, 22.341], [1.532, 2.151, 22.338], [6.934, 5.66, 20.233], [8.129, 0.505, 18.217], [8.649, 3.721, 15.402], [1.533, 9.15, 22.336], [4.571, 0.946, 16.211], [0.094, 2.148, 23.864], [2.455, 0.284, 19.549], [0.884, 8.958, 15.25], [2.902, 9.152, 23.81], [2.9, 5.654, 23.812], [4.196, 0.398, 23.44], [0.176, 3.542, 15.979], [6.78, 2.226, 20.193], [7.763, 3.863, 19.692], [1.738, 2.091, 20.206], [3.06, 0.612, 17.655], [9.549, 2.986, 19.564], [0.272, 7.066, 15.284], [2.946, 7.4, 21.853], [1.578, 9.056, 20.236], [5.341, 5.647, 23.863], [7.615, 4.15, 17.735], [8.15, 5.65, 23.817], [4.243, 9.806, 19.745], [2.544, 2.149, 13.739], [0.416, 3.9, 22.051], [6.696, 8.969, 20.218], [0.417, 7.4, 22.05], [0.094, 9.149, 23.863], [9.447, 7.399, 23.443], [0.65, 0.173, 18.492], [8.049, 8.492, 12.018], [0.85, 3.76, 19.53], [1.275, 7.352, 17.316], [8.13, 5.491, 16.221], [4.195, 3.897, 23.441], [8.196, 0.399, 21.859], [3.092, 7.198, 18.881], [8.152, 2.151, 23.818], [8.198, 7.398, 21.859], [5.953, 8.002, 16.592], [1.405, 5.613, 20.185], [6.784, 2.15, 22.343], [5.671, 7.312, 18.559], [1.579, 3.611, 14.651], [1.758, 6.664, 13.926], [2.946, 0.4, 21.854], [5.668, 0.4, 22.051], [9.449, 0.398, 23.442], [0.417, 0.399, 22.047], [1.531, 5.651, 22.337], [0.694, 7.324, 19.351], [5.343, 2.148, 23.868], [6.784, 9.149, 22.34], [4.574, 7.917, 20.049], [5.67, 7.398, 22.05], [9.446, 3.899, 23.445], [8.152, 9.152, 23.816], [7.814, 7.337, 19.387], [2.944, 3.9, 21.857], [0.093, 5.65, 23.866], [9.519, 6.193, 19.312], [10.226, 5.492, 16.45], [5.703, 9.825, 17.205], [8.933, 6.809, 14.692], [6.709, 1.033, 15.066], [7.821, 7.292, 17.342], [2.888, 8.906, 14.216], [3.809, 7.949, 16.293], [7.241, 6.852, 13.198], [2.556, 0.604, 15.03], [6.08, 0.435, 19.063], [9.484, 0.277, 19.685], [6.436, 10.117, 13.628], [4.677, 10.038, 14.611], [5.786, 1.892, 17.496], [3.973, 2.294, 12.417], [6.947, 8.563, 14.822], [6.25, 5.965, 15.487], [4.492, 4.709, 15.128], [7.813, 2.057, 16.544], [1.046, 0.226, 16.419]]}, "structure_after_r2SCAN": {"cell_angstrom": [10.5, 10.5, 29.0], "elements": "O O O O O O O O O Si O O Si Si O Si Si Si O O O O O O O Si O O O O O Si O O O O O O O O O O Si Si Si O Si O O O Si O O O Si Si O O Si Si Si O Si O Si Si O O Si O Si Si O Hf O O O O O O O Hf Hf O O O Hf Hf O Hf O O O Hf Hf O Hf O O O Hf O O O O O O Hf O O O O Hf O O Hf O Hf Hf O O O O Hf O Hf O O O O O Hf O Hf Hf O Hf Hf O Hf O Hf O O O O O O O O Tm O Tm O Tm Po Po O O O O O Tm Tm Tm", "tags": "100100010010101110101101110110001101111000110010000000101110111110110000222121121221112121122211111112121211212221111122122112111222221221222122111111111111111111111", "positions_angstrom": [[2.099, 2.69, 9.974], [7.977, 2.748, 6.759], [0.426, 9.484, 7.342], [2.58, 9.695, 12.393], [2.584, 2.646, 5.632], [4.185, 0.449, 6.093], [9.515, 9.741, 5.155], [1.638, 5.381, 9.767], [2.039, 4.202, 7.658], [7.746, 1.691, 7.955], [10.486, 9.471, 12.015], [6.371, 1.012, 7.498], [2.418, 1.202, 9.382], [0.568, 9.525, 5.715], [5.346, 4.406, 13.032], [5.298, 5.068, 9.58], [1.775, 6.029, 12.287], [9.56, 9.828, 8.129], [6.275, -0.019, 10.246], [1.297, 8.131, 5.218], [8.727, 6.047, 9.999], [3.931, 0.662, 9.587], [8.597, 4.931, 5.518], [0.225, 6.31, 11.857], [7.574, 2.166, 9.488], [1.38, 3.973, 10.6], [0.085, 3.268, 6.13], [8.36, 5.109, 12.348], [5.526, 6.3, 10.656], [8.351, 9.051, 7.374], [9.152, 0.88, 7.959], [5.559, 10.349, 6.751], [1.416, 3.259, 17.594], [10.273, 3.95, 10.809], [2.138, 6.81, 7.394], [1.416, 0.208, 10.171], [9.415, 9.291, 9.654], [6.533, 2.191, 11.873], [2.056, 4.431, 12.038], [9.245, 4.48, 8.102], [2.243, 1.184, 7.784], [7.773, 6.522, 7.469], [9.495, 5.332, 11.274], [4.505, 7.391, 11.35], [9.147, 3.828, 6.593], [1.614, 5.299, 5.335], [5.223, 3.202, 11.958], [8.038, 7.598, 5.132], [1.598, 0.23, 5.382], [6.657, 4.666, 8.729], [1.607, 3.85, 6.14], [4.051, 5.562, 8.652], [10.165, 6.702, 6.498], [6.602, 9.758, 5.611], [7.192, 1.24, 10.75], [1.216, 6.734, 6.058], [1.145, 1.329, 12.587], [5.113, 7.733, 12.818], [4.942, 9.9, 9.512], [2.69, 1.112, 6.215], [3.118, 6.715, 17.168], [2.978, 6.872, 11.599], [9.064, 9.425, 11.243], [4.412, 8.644, 10.353], [1.283, -0.078, 11.786], [8.066, 5.465, 8.649], [4.932, 3.768, 10.453], [8.421, 0.449, 11.462], [8.619, 6.443, 6.096], [5.19, 9.317, 7.983], [2.451, 5.576, 8.406], [8.099, 9.102, 5.762], [5.984, 3.608, 21.944], [4.514, 7.108, 23.331], [3.219, 1.861, 23.706], [3.392, 5.254, 16.624], [5.661, 8.858, 23.757], [10.282, 1.446, 16.121], [9.742, 8.405, 19.352], [8.514, 3.61, 21.754], [4.433, 2.398, 15.136], [7.101, 5.358, 22.235], [1.85, 1.861, 22.231], [7.226, 5.37, 20.134], [8.404, 0.22, 18.104], [8.878, 3.478, 15.269], [1.851, 8.86, 22.229], [4.784, 0.701, 16.157], [0.412, 1.858, 23.758], [2.727, 0.005, 19.462], [1.044, 8.747, 15.163], [3.22, 8.863, 23.704], [3.218, 5.364, 23.705], [4.514, 0.108, 23.334], [0.422, 3.35, 15.88], [7.108, 1.928, 20.09], [8.064, 3.579, 19.579], [2.048, 1.827, 20.106], [3.299, 0.345, 17.586], [9.842, 2.668, 19.472], [0.392, 6.89, 15.2], [3.264, 7.11, 21.747], [1.841, 8.779, 20.141], [5.659, 5.357, 23.757], [7.881, 3.867, 17.628], [8.469, 5.361, 23.71], [4.52, 9.507, 19.65], [2.706, 1.87, 13.688], [0.734, 3.611, 21.945], [6.995, 8.675, 20.101], [0.735, 7.11, 21.944], [0.413, 8.86, 23.757], [9.765, 7.11, 23.337], [0.894, -0.057, 18.462], [8.072, 8.384, 11.997], [1.133, 3.483, 19.448], [1.477, 7.128, 17.232], [8.33, 5.22, 16.074], [4.513, 3.607, 23.335], [8.514, 0.11, 21.752], [3.321, 6.983, 18.785], [8.47, 1.862, 23.712], [8.516, 7.109, 21.752], [6.169, 7.722, 16.498], [1.696, 5.337, 20.095], [7.102, 1.86, 22.237], [5.912, 7.002, 18.455], [1.891, 3.407, 14.614], [1.882, 6.474, 13.877], [3.264, 0.11, 21.748], [5.986, 0.11, 21.945], [9.767, 0.108, 23.335], [0.736, 0.11, 21.941], [1.849, 5.361, 22.231], [0.954, 7.05, 19.281], [5.661, 1.859, 23.761], [7.102, 8.859, 22.234], [4.844, 7.622, 19.947], [5.988, 7.109, 21.944], [9.764, 3.609, 23.338], [8.47, 8.862, 23.71], [8.097, 7.038, 19.262], [3.262, 3.61, 21.75], [0.411, 5.36, 23.759], [9.791, 5.871, 19.214], [10.414, 5.272, 16.338], [5.918, 9.546, 17.098], [9.063, 6.58, 14.589], [7.012, 0.763, 14.976], [8.06, 7.024, 17.226], [3.096, 8.701, 14.099], [4.011, 7.7, 16.19], [7.223, 6.628, 13.171], [2.737, 0.359, 15.002], [6.348, 0.146, 18.955], [9.715, -0.009, 19.588], [6.616, 9.924, 13.548], [4.854, 9.899, 14.48], [6.035, 1.617, 17.418], [4.034, 2.178, 12.311], [7.065, 8.339, 14.712], [6.421, 5.732, 15.365], [4.589, 4.457, 15.052], [8.077, 1.806, 16.444], [1.234, -0.029, 16.374]]}, "notes_on_the_results": {"known_limit": "Where our DFT code holds a lanthanide's 4f shell in the core, it uses pslibrary's PAW files with an added f projector. That projector was set by agreement with VASP, so a repeat in VASP isn't wholly independent. "}, "run_times": ["melt and quench of 2 cells with the learned potential PET-MAD, 64 runs (165 atoms): 2,279 to 7,648 s each on 4 vCPUs (AMD EPYC, Intel Xeon).", "r²SCAN relaxation in our DFT code, 127 runs (165 atoms): 363 to 1,879 s each on 16 vCPUs (AMD EPYC, Intel Xeon).", "HSE06 single point in our DFT code, 4 runs (165 atoms): 775 to 1,304 s each on 16 vCPUs (AMD EPYC, Intel Xeon)."]}